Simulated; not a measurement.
{"formula": "MgSiP2", "space_group": "I-42d", "property": "the gap in a hybrid whose exact exchange follows the crystal's screening at every distance", "method": {"name": "a range-separated dielectric-dependent hybrid, starting from the crystal as relaxed in r²SCAN", "program": "dft", "run_in": "DD-RSH-CAM", "in_general": "DD-RSH-CAM (Chen et al., 2018, Phys. Rev. Materials 2, 073803) has full exact exchange at short range, and at long range a share 1/ε∞, by r²SCAN. Elements beyond Ni bring spin–orbit coupling, except beside some lanthanides. Zero-point motion is omitted. On 37 semiconductors without O or Cu, at measured cells, its mean error was 0.16 eV, and plain HSE06's 0.22. Many oxides' gaps are 0.5 to 1 eV too wide. The DFT code gives the permittivity, the screening and the levels. Our own scripts fit the range, and find the band edges, taking levels between the k-mesh's points from a like hybrid of shorter range."}, "notes": ["The DFT code calculated the crystal as relaxed in r²SCAN, with no atom moved, and made its orbitals self-consistent in the dielectric-dependent hybrid DD-RSH-CAM. Here its share of exact exchange falls from 100% at short range to 13.0% at long range, and the rest is PBE's. The share is half way down when two electrons are 0.40 Å apart."], "structure": {"cell": {"a": 5.721, "c": 10.195}, "sites": [["Mg", "4a", 0, 0, 0], ["Si", "4b", 0, 0, 0.5], ["P", "8d", 0.2927, 0.25, 0.125]], "relaxed_in": "r²SCAN", "starting_structure": "a calculated one from the Open Quantum Materials Database"}, "values": {"band_gap_by_DD-RSH-CAM_in_eV": 2.18, "excess_of_the_least_direct_gap_over_the_band_gap_by_DD-RSH-CAM_in_eV": 0, "electronic_permittivity_by_r²SCAN": 7.72, "inverse_range_of_the_screening_in_Å⁻¹": 1.2}, "notes_on_the_results": {"notes": ["The share at long range is the inverse of the electronic permittivity, which by perturbation theory in r²SCAN is 7.72, the mean of the principal values 7.61, 7.61 and 7.92.", "The inverse range, μ = 1.20 Å⁻¹, is fitted to the screening, as calculated at 706 wavevectors in the random-phase approximation on r²SCAN's bands.", "Band gap in DD-RSH-CAM, without spin–orbit coupling: 2.18 eV, direct, at Γ."]}, "run_times": {"this_calculation": ["r²SCAN DFPT permittivity and Born charges with their ground state (8 atoms, 5×5×5 k-mesh, 6×6×6 k-mesh for the field's response in a reduced basis): 29 s on 16 vCPUs (AMD EPYC).", "RPA@r²SCAN dielectric matrix at one q-point with its ground state (8 atoms, 4 k-points, 696 empty bands, 150 eV screening cutoff): 8 s on 16 vCPUs (AMD EPYC).", "DD-RSH-CAM single point (8 atoms, 75 k-points): 11 s on 16 vCPUs (AMD EPYC).", "DD-RSH-CAM's screened stand-in single point with band energies (8 atoms, 75 k-points, bands at 3 k-points): 41 s on 16 vCPUs (AMD EPYC).", "Together these used 24 vCPU-minutes."]}}